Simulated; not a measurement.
{"property": "adsorption energy", "adsorbate": "Ti(OiPr)4", "adsorbate_name": "tetraisopropoxotitanium", "adsorbate_formula": "C12H28O4Ti", "surface": "bare wurtzite ZnO(10-10)", "series": ["Adsorption of Ti(OiPr)4 on the bare nonpolar faces of hexagonal semiconductors, changing the compound", "Adsorption of Ti(OiPr)4 on bare oxides, changing the oxide"], "definition": "The energy of the slab with one adsorbate, less those of the relaxed clean slab and the free adsorbate, so that a negative one means binding. It has no zero-point, thermal or spin–orbit term.", "method": "Plane-wave PAW DFT, with a dipole correction and Gaussian smearing of 0.01 eV, extrapolated to none. r²SCAN+rVV10 relaxed the slabs at a cutoff of 570 eV with the Γ point. rev-vdW-DF2, RPBE-D3, HSE06-D3 and ωB97M-V are self-consistent single points on those structures, at 510 eV (570 for ωB97M-V). D3 is the dftd3 library's, with zero damping for RPBE and Becke–Johnson damping for HSE06. The free adsorbate is in a box, at Γ, relaxed from a conformer that the learned potential OrbMol chose. The DFT code's cutoffs are the middle of a smooth edge, and its single points have its search for lower electronic states. The slab's runs have no spin, and that with the adsorbate was tested for a magnetic state.", "slab": "The slab was cut from the bulk crystal, with 4 bilayers, of which the lowest 2 are held. Its back is bare and relaxed. Its pattern was then repeated in a wider cell. Its cell has 88 Zn and 88 O, and one adsorbate on one side, which is 0.54 per nm².", "search": "The learned potential PET-MAD with D3 and another learned potential proposed poses from 240 starts and 48 further moves. DFT took a few steps in 10 trials, and went on to relax 3. The search was for the whole molecule, and didn't look for its reactions, whose products may lie much lower. Starts were put in contact, so a barrier may lie between the gas and a structure here.", "known_errors": "Against 25 measured energies of small molecules on bare MgO, TiO₂ and ZnO, r²SCAN+rVV10 passed our check. It missed them by 0.12 eV on average (20% of their mean), always binding too strongly, and changes between like cases by 0.08 eV (23%). The other methods' errors in the energies were 9% in rev-vdW-DF2, 17% in RPBE-D3, 24% in HSE06-D3 and 19% in ωB97M-V. None of those adsorbates had Ti, so this case counts as unchecked. In 76 adsorptions of molecules on silicon and, less often, its oxide and nitride, mostly weak ones, the mean differences from our values corrected to CCSD(T) were 8% (0.05 eV) for r²SCAN+rVV10, 10% for rev-vdW-DF2, 12% for ωB97M-V, 15% for RPBE-D3 and 17% for HSE06-D3. In 70 random cases, two searches that were at least as thorough as this one differed by over 0.05 eV in five (by up to 1.2 eV, or about 50%), and in a sixth only one of them found a minimum with the molecule whole. So a lower structure is missed in a few per cent or more. In 25 cases, 1.3 to 2 times the area moved the energy by 0.02 eV on average (1%), and 0.19 at most. In 27 cases on nine crystalline faces, a slab half as thick again moved it by 0.01 eV on average (1%) and 0.08 at most, but on rutile TiO₂(110) the thickness moved it by up to 0.3 eV (12%).", "adsorption_energy_eV": {"r²SCAN+rVV10": -3.71, "rev-vdW-DF2": -3.0, "RPBE-D3": -3.31, "HSE06-D3": -3.71, "ωB97M-V": -3.77}, "agreement": "The 5 functionals agree on the sign. They span 0.77 eV, or 21% of r²SCAN+rVV10's value.", "log10_of_the_desorption_rate_per_s": {"about": "Only an estimate, which takes the binding energy for the barrier. Its prefactor of 1e16 per second is assumed, and could be off by two or three powers of ten. Each 0.1 eV of error in the energy is about another, and r²SCAN+rVV10 mostly binds too strongly, so the true rate is probably higher, and may lie outside the range. A reaction may come first.", "150 °C": {"r²SCAN+rVV10": -28, "range_over_the_functionals": [-29, -20]}, "300 °C": {"r²SCAN+rVV10": -17, "range_over_the_functionals": [-17, -10]}}, "in_r²SCAN+rVV10": {"geometry": {"about": "A bond here is a distance within 0.4 Å of the sum of two covalent radii, or 0.3 Å with H.", "binding": "Its Ti is bonded to 1 O of the surface; 2 of its O are each bonded to 1 Zn of the surface.", "bonds_to_the_surface": {"adsorbate Ti (which had bonds to 4 O) to surface O (which had bonds to 3 Zn)": {"ang": [1.93], "bond_index_ICOBI": [0.72]}, "adsorbate O (which had bonds to 1 C and 1 Ti) to surface Zn (which had bonds to 3 O)": {"ang": [1.94, 1.98], "bond_index_ICOBI": [0.23, 0.23]}}, "height_of_its_lowest_O_over_the_outermost_O_ang": 1.69, "its_most_changed_bonds_free_and_adsorbed_ang": {"Ti–O": [[1.801, 2.032], [1.814, 2.014], [1.806, 1.802], [1.796, 1.794]], "C–O": [[1.413, 1.445], [1.412, 1.432], [1.41, 1.421], [1.413, 1.409]], "C–H": [[1.091, 1.102], [1.09, 1.097], [1.091, 1.097], [1.091, 1.095]]}, "largest_move_in_the_slab_but_for_H_ang": {"Zn": 0.42}, "shortest_distance_to_its_periodic_images_ang": 5.87}, "parts_of_the_energy_eV": {"straining_the_slab": 0.9, "straining_the_adsorbate": 2.37, "between_its_periodic_images_without_the_slab": -0.01, "joining_the_two_in_those_shapes": -6.97}, "rVV10's_term_within_the_whole_eV": -1.08, "bader_charges_e": {"net_on_the_adsorbate's_atoms": 0.01, "at_its_closest_bonds_before_and_after": {"adsorbate Ti (which had bonds to 4 O)": [2.27, 2.31], "surface O (which had bonds to 3 Zn)": [-1.24, -1.27], "adsorbate O (which had bonds to 1 C and 1 Ti)": [-1.17, -1.22], "surface Zn (which had bonds to 3 O)": [1.24, 1.31]}}, "dipole_of_the_free_adsorbate_debye": 1.78, "shift_of_the_vacuum_level_on_adsorption_eV": -0.71, "other_relaxed_structures": [{"binding": "Its Ti is bonded to 1 O of the surface; 2 of its O are each bonded to 1 Zn of the surface.", "closest_bonds": ["adsorbate Ti (which had bonds to 4 O) to surface O (which had bonds to 3 Zn), 1.93 Å", "adsorbate O (which had bonds to 1 C and 1 Ti) to surface Zn (which had bonds to 3 O), 1.93 Å"], "energy_from_the_same_zero_eV": -3.64}], "structure": {"about": "In Å, from the slab's nearest atom, with z along the outward normal.", "cell_ang": [[14.2, 0.0, 0.0], [-4.99, 12.984, 0.0], [0.0, 0.0, 33.0]], "adsorbate": ["Ti -0.25 0.02 1.91", "C 3.34 -0.60 2.62", "C 2.18 -1.52 2.96", "C 2.35 -2.17 4.33", "O 0.95 -0.81 2.95", "H 3.12 -0.02 1.72", "H 3.53 0.12 3.42", "H 4.25 -1.18 2.46", "H 2.12 -2.29 2.18", "H 2.37 -1.40 5.10", "H 1.51 -2.84 4.54", "H 3.27 -2.74 4.36", "C 0.25 3.93 2.28", "C 1.22 2.79 2.53", "C 1.22 2.37 3.99", "O 0.89 1.69 1.68", "H 0.47 4.43 1.32", "H -0.78 3.56 2.32", "H 0.35 4.72 3.02", "H 2.23 3.11 2.25", "H 1.88 1.52 4.15", "H 1.57 3.20 4.61", "H 0.22 2.09 4.31", "C -3.10 1.16 4.67", "C -2.71 1.44 3.23", "C -3.78 0.99 2.24", "O -1.48 0.81 2.97", "H -4.03 1.68 4.92", "H -3.25 0.09 4.82", "H -2.32 1.50 5.35", "H -2.57 2.52 3.09", "H -3.95 -0.09 2.31", "H -3.43 1.28 1.24", "H -4.73 1.50 2.44", "C -0.81 -3.76 2.53", "C -1.57 -2.47 2.78", "C -3.03 -2.73 3.07", "O -1.41 -1.60 1.63", "H -0.73 -4.35 3.44", "H 0.21 -3.54 2.18", "H -1.34 -4.38 1.79", "H -1.12 -1.95 3.63", "H -3.12 -3.42 3.91", "H -3.55 -1.81 3.34", "H -3.53 -3.17 2.20"], "nearest_atoms_of_the_slab": ["O 0.00 0.00 0.00", "Zn 1.47 1.44 -0.15", "Zn -2.31 -2.20 -0.03", "O -2.12 2.37 -0.08", "Zn -0.79 3.63 -0.33", "O 2.21 -2.33 -0.08", "Zn -4.59 0.06 -0.34", "O -3.70 -3.49 -0.10", "O 1.65 5.93 -0.08", "Zn 3.56 -1.09 -0.38", "O -1.56 -5.90 -0.09", "Zn -0.25 -4.63 -0.42", "O 3.00 0.64 -1.00", "O 0.85 3.00 -1.10", "O 3.81 3.55 -0.07", "Zn -3.69 3.13 -0.90", "O -5.13 1.79 -1.03", "Zn 2.29 4.34 -0.94", "O -2.92 -0.58 -1.02", "Zn -1.54 0.80 -1.01", "O -0.76 -2.92 -1.06", "O -1.34 5.35 -1.01", "Zn 0.09 6.70 -0.88", "O -5.96 -1.17 -0.05", "Zn -3.09 -5.08 -0.90", "Zn 0.68 -1.61 -0.95", "Zn 4.48 1.95 -0.89", "Zn -5.25 -2.74 -0.89"]}}, "orbital_levels_from_the_vacuum_eV": {"about": "A thin slab's edges differ from a thick crystal's, and may be those of either face. An empty level within 1.2 eV of the vacuum is left out.", "r²SCAN+rVV10": {"clean_slab_over_the_whole_zone": {"highest_filled": -5.9, "lowest_empty": -4.64}, "free_adsorbate": {"highest_filled": -6.15, "lowest_empty": -1.46}, "with_the_adsorbate_on_the_mesh": {"highest_filled": -5.21, "lowest_empty": -3.9, "shares_of_those_on_the_adsorbate": [0.0, 0.02]}}, "HSE06": {"clean_slab_over_the_whole_zone": {"highest_filled": -6.7, "lowest_empty": -4.16}, "free_adsorbate": {"highest_filled": -6.95}, "with_the_adsorbate_on_the_mesh": {"highest_filled": -6.09, "lowest_empty": -3.5, "shares_of_those_on_the_adsorbate": [0.0, 0.02]}}}, "runs_below": "They are those on the slab with its adsorbate, and any that ran out of memory. The references' had like inputs, and are left out with their warnings. The first steps were stopped after six on purpose, which the DFT code can call a failure.", "run_times": ["relaxations with a learned potential, and not DFT (221 atoms): 88 s on one shared H100.", "search for poses with the learned potential PET-MAD-S 1.6.0 and D3 (221 atoms): 3,446 s on 16 vCPUs (Intel Xeon).", "r²SCAN+rVV10 first steps from several poses in the DFT code, 3 runs (221 atoms): 417 to 2,656 s each on 8 vCPUs (AMD EPYC, Intel Xeon).", "r²SCAN+rVV10 relaxation, 3 runs (221 atoms): 508 to 746 s each on 8 vCPUs (AMD EPYC).", "r²SCAN+rVV10 single point, 2 runs (221 atoms): 263 to 311 s each on 16 vCPUs (AMD EPYC).", "rev-vdW-DF2 and RPBE single points (221 atoms): 232 s on 8 vCPUs (Intel Xeon).", "HSE06 single point (221 atoms): 628 s on 16 vCPUs (AMD EPYC).", "ωB97M-V single point (221 atoms): 1,938 s on 16 vCPUs (AMD EPYC)."]}